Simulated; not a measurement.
{"formula": "MnAu6Zn2", "space_group": "C2/c", "property": "Mössbauer parameters", "of": {"nucleus": "197Au"}, "method": {"name": "r²SCAN", "program": "dft", "known_error": "Those of linear gold(I) were 11 to 38% too small, and those of square-planar gold(III) up to 1.9 mm/s off, most of all where the measured one is near zero. These runs use the DFT code's usual PAW data, as the ground state did."}, "notes": ["The hyperfine field rests on the calculated magnetic order, leaves out its orbital and dipolar parts, which can be as large, and isn't given as a value. It has hardly been tested at this nucleus, and may be several times off.", "Spin–orbit coupling is left out, which can move the gradients at and beside Au. In our tests it moved some heavy elements' by next to nothing, and Bi's in Bi₂Se₃ by over half.", "The gradients are those of the magnetic state, whose order, uneven filling of the orbitals or slight distortion can give a site a gradient or an asymmetry that the structure's symmetry forbids.", "Where the asymmetry is near 1, the signs and Vzz's axis say little.", "The remaining notes are on the crystal's structure and ground state.", "r²SCAN can give a metal moments that are too large, or that the real one lacks, and can choose the wrong order."], "structure": {"cell": {"a": 12.449, "b": 9.467, "c": 5.116, "beta": 94.26}, "sites": [["Mn", "4e", 0, 0.116, 0.25], ["Au", "8f", 0.0524, 0.3693, 0.5083], ["Au", "8f", 0.1159, 0.1309, 0.8065], ["Au", "8f", 0.223, 0.1339, 0.3248], ["Zn", "8f", 0.1652, 0.3836, 0.091]], "relaxed_in": "r²SCAN", "starting_structure": "a calculated one from the Alexandria database"}, "values": {"sites": {"Au1": {"isomer_shift_mm_per_s": null, "quadrupole_splitting_mm_per_s": -1.2, "Vzz_1e21_V_per_m2": -11.2, "asymmetry": 0.3, "Vzz_axis": "at 84° to its shortest bond (to Zn)", "contact_hyperfine_field_T": null}, "Au2": {"isomer_shift_mm_per_s": null, "quadrupole_splitting_mm_per_s": -0.96, "Vzz_1e21_V_per_m2": -8.09, "asymmetry": 0.85, "Vzz_axis": "at 46° to its shortest bond (to Zn)", "contact_hyperfine_field_T": null}, "Au3": {"isomer_shift_mm_per_s": null, "quadrupole_splitting_mm_per_s": -1.01, "Vzz_1e21_V_per_m2": -8.97, "asymmetry": 0.62, "Vzz_axis": "at 90° to its shortest bond (to Zn)", "contact_hyperfine_field_T": null}}}, "ground_state": {"method": "r²SCAN", "program": "dft", "energy_above_hull_meV_per_atom": 36, "magnetic_order": "antiferromagnetic"}, "notes_on_the_results": {"notes": ["The parameters are for atoms at rest. Velocities are for the γ ray of 77.3 keV. The splitting has the sign of eQVzz, for the ground level's tabulated quadrupole moment Q of +547 mb (Stone, IAEA, INDC(NDS)-0833, 2021). A site's number counts its element's sites in the structure's order.", "At Au1 the isomer shift comes out as +1.31 mm/s.", "At Au1 the calculation gives a contact hyperfine field of size 21.6 T.", "At Au2 the isomer shift comes out as +1.32 mm/s.", "At Au2 the calculation gives a contact hyperfine field of size 87.6 T.", "At Au3 the isomer shift comes out as +1.24 mm/s.", "At Au3 the calculation gives a contact hyperfine field of size 31.5 T.", "By Löwdin's projections in the DFT code, Au1's d orbitals hold 9.77 electrons, and dxy + dx²−y² − (dxz + dyz)/2 − dz² is 0.00, with z along the axis of Vzz; Au2's d orbitals hold 9.75 electrons, and dxy + dx²−y² − (dxz + dyz)/2 − dz² is +0.01, with z along the axis of Vzz; Au3's d orbitals hold 9.77 electrons, and dxy + dx²−y² − (dxz + dyz)/2 − dz² is +0.01, with z along the axis of Vzz. These counts move charge from anions to cations, so they compare only between sites with like neighbours, and to about 0.03 electron. A positive imbalance makes Vzz more positive, but uneven p orbitals, which aren't counted, often outweigh it.", "The isomer shift is against a source in Pt, from the density at the nucleus by a straight line that is fitted to the measured shifts of 12 sites. It misses those by nearly a fifth of their range, so the shift isn't given as a value."]}, "run_times": {"this_property": ["r²SCAN single point with electric field gradients (36 atoms, 192 k-points, spin-polarised): 2.4 min on 16 vCPUs (Intel Xeon).", "r²SCAN single point with electric field gradients on a coarser k-mesh as a check (36 atoms, 96 k-points, spin-polarised): 2.9 min on 16 vCPUs (Intel Xeon).", "r²SCAN single point (36 atoms, 144 k-points, spin-polarised): 4.0 min on 16 vCPUs (Intel Xeon).", "Together these used 2.5 vCPU-hours."]}}